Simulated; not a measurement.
{"formula": "ZnSiP2", "space_group": "I-42d", "property": "the elastic constants, and the bulk, shear and Young's moduli", "method": {"name": "small strains, starting from the crystal as relaxed in BEEF-vdW", "program": "VASP 6.6.1", "run_in": "BEEF-vdW", "as_run": ["VASP strained the relaxed crystal, in BEEF-vdW."], "in_general": "The cell is strained slightly along each independent direction, its atoms are relaxed, and the elastic constants are read from the stresses, in the ground state's own method and magnetic order. The moduli are Hill's means for a dense polycrystal at 0 K. They say how a perfect crystal gives at first, and nothing of when it yields or breaks. Our DFT code, VASP or ABINIT gives the forces and stresses, and our own scripts fit the constants to them. Outside our DFT code they also relax the atoms, and they correct VASP's stress for its cutoff."}, "notes": ["VASP strained the relaxed crystal, in BEEF-vdW."], "structure": {"cell": {"a": 5.433, "c": 10.527}, "sites": [["Zn", "4a", 0, 0, 0], ["Si", "4b", 0, 0, 0.5], ["P", "8d", 0.2699, 0.25, 0.125]], "relaxed_in": "BEEF-vdW", "starting_structure": "a calculated one from the Open Quantum Materials Database"}, "values": {"bulk_modulus_in_GPa": 84, "shear_modulus_in_GPa": 54, "Young's_modulus_in_GPa": 134}, "notes_on_the_results": {"notes": ["Elastic constants in GPa (atoms relaxed under strains of about 1%, x along a and y in the plane of a and b): C₁₁ = 134, C₁₂ = 54.8, C₁₃ = 60.2, C₃₃ = 132, C₄₄ = 70.6, C₆₆ = 68.5.", "A polycrystal, by Hill's mean: bulk modulus 83.5 GPa, shear modulus 54.5 GPa, Young's modulus 134 GPa, Poisson's ratio 0.23."]}, "run_times": {"this_calculation": ["The learned potential PET-OMat, finite-difference Hessian to precondition DFT's relaxation, 4 runs (8 atoms): 11 to 12 s each on 4 vCPUs (AMD EPYC), summing to 46 s.", "VASP, BEEF-vdW relaxation in a fixed cell for the elastic constants, 4 runs (8 atoms, 147 k-points): from 45 s (2 steps) to 3.5 min (3 steps) on 16 vCPUs, summing to 9.4 min.", "Together these used 2.6 vCPU-hours."]}}